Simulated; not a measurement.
{"material": "amorphous Si₆₈Y₁₈P₁₄ oxide", "family": "silicate glasses and oxynitrides", "design": {"base": "Si", "second": "P", "second_percent": 14, "third": "Y", "third_percent": 18, "fourth": null, "fourth_percent": 0, "nitrogen": 0}, "nominal_atomic_percent": {"O": 66.44, "P": 4.7, "Si": 22.82, "Y": 6.04}, "method": "One cell of this glass, which learned potentials quenched from the melt and DFT then relaxed. One cell's values scatter about the glass's. Springs kept the hot anions from pairing. So fast a quench leaves more disorder than a real glass has, and the composition may really crystallise or unmix. VASP then calculated the cells in r²SCAN+rVV10 at one k-point, without spin. A cell counts as relaxed if no force is over 0.15 eV/Å. A learned potential proposes how the ions follow a strain or a field, and directions in which it slides are pinned. That can leave one cell's modulus a fifth too high. The moduli are Voigt's averages, an upper bound. Neighbours are counted within 1.32 times the cation's usual distance to its three nearest anions, and their means are over the cations. The mean bond length averages each kind of bond's median. The formation energy is from the elements' crystals and molecules, whose runs had their own cutoff and k-meshes, with no correction. The electrons' responses are plain r²SCAN's. The spectrum is of independent electrons on a finer mesh, with the empty bands raised by HSE06's shift. Tauc's line is fitted where α is 30,000 to 200,000 per cm, and no gap is given where it ends well below the cells' lowest transitions. The index is at 633 nm, from ε∞ in a finite field, with that spectrum's dispersion.", "check_against_measurements": {"summary": "Against measurements on dense films and bulk glasses of oxides and oxynitrides, this method's mean error, and its root-mean-square error in a change, were: density 1% low and 5% (45 cases); Young's modulus 18% low and 21% (29 cases); index 1% high and 3% (34 cases); dielectric constant κ 3% low and 37% (76 cases); Tauc gap 13% low and 23% (31 cases, and 1 with no value). Over amorphous materials of all sorts, they were 1% high and 2% for 50 bond lengths, and 1% high and 13% for 53 coordination numbers. No formation energy or thermal conductivity was compared.", "properties": {"density": {"bar": "met", "least_change_taken_as_resolved": "12%"}, "Young's modulus": {"bar": "missed, with an error in a change of 21% (23% among films), against a bar of 11% and 64% for predicting no change", "least_change_taken_as_resolved": "26%"}, "refractive index": {"bar": "missed, with an error in a change of 4.1% among films, against a bar of 3.5% and 19% for predicting no change", "least_change_taken_as_resolved": "7%"}, "dielectric constant κ": {"bar": "missed, with an error in a change of 37% (45% among films), against a bar of 15% and 90% for predicting no change", "least_change_taken_as_resolved": "57%"}, "Tauc gap": {"bar": "missed, with an error in a change of 23%, against a bar of 9% and 39% for predicting no change", "least_change_taken_as_resolved": "26%"}, "mean bond length": {"bar": "missed, with an error in a change of 2.7% among films, against a bar of 2% and 22% for predicting no change", "least_change_taken_as_resolved": "4%"}, "mean coordination number": {"bar": "missed, with an error in a change of 13% (15% among films), against a bar of 10% and 69% for predicting no change", "least_change_taken_as_resolved": "17%"}}}, "atoms_in_the_cell": {"O": 69, "P": 5, "Si": 23, "Y": 7}, "density_g_per_cm3": 3.156, "youngs_modulus_gpa": 93.342, "mean_coordination": 4.629, "mean_bond_length_angstrom": 1.827, "formation_energy_ev_per_atom": -3.045, "static_dielectric_constant": 7.307, "refractive_index": 1.627, "tauc_gap_ev": 6.562, "bulk_modulus_gpa": 65.569, "shear_modulus_gpa": 36.96, "electronic_dielectric_constant": 2.611, "hse06_gap_between_levels_at_gamma_ev": 5.856, "failures": [], "structure_from_the_learned_potential": {"cubic_cell_side_angstrom": 11.03, "positions_angstrom": {"O": [[3.055, 6.169, 10.184], [5.834, 8.209, 1.646], [5.039, 10.341, 0.117], [1.465, 1.093, 1.985], [9.276, 1.365, 3.783], [10.554, 6.385, 0.125], [6.819, 3.82, 0.902], [8.941, 2.132, 10.226], [2.187, 3.575, 8.315], [0.263, 0.663, 10.427], [0.145, 10.78, 8.051], [5.181, 6.771, 5.024], [6.381, 4.584, 5.415], [9.953, 8.017, 7.041], [4.859, 4.445, 9.754], [8.245, 6.158, 6.439], [0.245, 6.258, 2.798], [4.345, 0.583, 5.536], [10.147, 8.777, 9.915], [3.561, 9.153, 5.02], [7.776, 3.804, 7.49], [5.785, 10.171, 3.889], [1.941, 9.577, 9.663], [9.216, 3.352, 5.368], [4.787, 6.173, 0.971], [9.707, 10.399, 6.125], [3.39, 0.256, 3.305], [2.67, 9.928, 1.416], [7.314, 5.942, 2.291], [1.786, 7.095, 4.827], [2.91, 3.072, 3.547], [7.487, 9.116, 10.539], [6.103, 1.003, 1.536], [1.139, 5.857, 8.239], [0.185, 4.153, 10.104], [8.158, 3.636, 3.236], [7.726, 7.676, 8.478], [8.647, 10.529, 8.671], [4.276, 1.856, 7.561], [10.921, 10.596, 3.124], [3.211, 7.532, 7.056], [10.595, 3.791, 7.547], [7.172, 1.924, 4.79], [10.322, 8.481, 4.477], [7.417, 8.719, 6.188], [5.442, 1.671, 10.22], [3.898, 4.756, 5.847], [9.019, 10.804, 0.319], [0.541, 2.083, 4.06], [5.863, 5.873, 7.605], [2.677, 5.629, 2.901], [4.943, 4.681, 3.494], [3.586, 4.019, 1.096], [2.086, 2.334, 6.086], [6.442, 0.606, 6.934], [9.401, 4.475, 1.226], [5.269, 8.041, 9.371], [3.645, 1.203, 0.954], [1.539, 7.666, 0.768], [10.199, 1.761, 1.542], [7.025, 6.644, 10.866], [10.172, 8.359, 1.845], [8.698, 4.899, 9.722], [8.416, 9.765, 3.234], [2.166, 1.022, 8.617], [1.107, 4.541, 4.742], [4.489, 10.253, 7.607], [9.229, 1.595, 7.275], [1.185, 9.123, 6.237]], "P": [[8.424, 2.552, 4.264], [2.736, 0.306, 1.894], [4.946, 0.528, 6.993], [5.031, 5.269, 4.959], [5.118, 0.831, 0.379]], "Si": [[1.409, 5.873, 3.855], [8.933, 9.75, 10.084], [6.806, 7.808, 9.79], [0.173, 7.159, 1.443], [0.688, 4.358, 8.577], [6.293, 6.711, 1.296], [1.182, 10.956, 9.301], [10.948, 1.179, 2.865], [2.638, 2.149, 7.599], [10.635, 9.012, 5.953], [9.956, 9.312, 3.121], [9.882, 1.204, 0.065], [1.701, 3.015, 4.642], [7.045, 5.135, 6.801], [8.362, 7.673, 6.993], [4.295, 10.472, 4.373], [9.229, 3.173, 6.992], [7.903, 4.454, 1.851], [3.548, 4.294, 2.693], [9.874, 4.906, 10.761], [9.694, 0.11, 7.621], [2.454, 8.194, 5.782], [4.06, 5.112, 10.976]], "Y": [[3.72, 8.438, 0.192], [5.33, 8.187, 7.016], [0.846, 7.602, 9.622], [6.942, 10.038, 1.645], [7.577, 10.78, 5.083], [3.614, 5.447, 8.056], [7.069, 3.329, 9.913]]}}, "structure_relaxed_by_dft": {"cubic_cell_side_angstrom": 10.996, "positions_angstrom": {"O": [[3.016, 6.146, 10.139], [5.802, 8.184, 1.636], [5.025, 10.319, 0.099], [1.452, 1.107, 1.981], [9.233, 1.349, 3.786], [10.528, 6.364, 0.11], [6.78, 3.802, 0.895], [8.911, 2.135, 10.182], [2.188, 3.569, 8.294], [0.27, 0.669, 10.412], [0.149, 10.752, 8.039], [5.161, 6.756, 5.001], [6.368, 4.576, 5.383], [9.944, 7.987, 7.03], [4.833, 4.435, 9.708], [8.244, 6.126, 6.413], [0.221, 6.232, 2.794], [4.36, 0.599, 5.524], [10.144, 8.755, 9.886], [3.565, 9.135, 5.002], [7.744, 3.778, 7.461], [5.775, 10.148, 3.862], [1.958, 9.541, 9.641], [9.178, 3.344, 5.344], [4.745, 6.147, 0.966], [9.686, 10.365, 6.102], [3.371, 0.28, 3.302], [2.657, 9.909, 1.426], [7.278, 5.918, 2.3], [1.783, 7.086, 4.803], [2.904, 3.05, 3.549], [7.478, 9.053, 10.531], [6.074, 1.006, 1.528], [1.123, 5.841, 8.185], [0.186, 4.128, 10.066], [8.137, 3.608, 3.213], [7.715, 7.633, 8.457], [8.61, 10.472, 8.643], [4.287, 1.866, 7.546], [10.892, 10.558, 3.118], [3.202, 7.52, 7.041], [10.574, 3.756, 7.511], [7.128, 1.927, 4.777], [10.298, 8.436, 4.461], [7.407, 8.69, 6.171], [5.417, 1.676, 10.178], [3.887, 4.736, 5.819], [8.991, 10.773, 0.322], [0.53, 2.067, 4.071], [5.852, 5.857, 7.579], [2.652, 5.6, 2.889], [4.927, 4.673, 3.472], [3.557, 3.99, 1.084], [2.083, 2.305, 6.082], [6.444, 0.609, 6.933], [9.36, 4.462, 1.205], [5.252, 8.006, 9.338], [3.626, 1.204, 0.941], [1.541, 7.644, 0.779], [10.151, 1.773, 1.55], [6.982, 6.587, 10.836], [10.126, 8.333, 1.824], [8.671, 4.9, 9.661], [8.386, 9.729, 3.232], [2.18, 1.018, 8.614], [1.1, 4.525, 4.749], [4.48, 10.234, 7.587], [9.187, 1.577, 7.245], [1.197, 9.126, 6.212]], "P": [[8.383, 2.543, 4.251], [2.72, 0.324, 1.893], [4.95, 0.54, 6.98], [5.018, 5.256, 4.933], [5.097, 0.837, 0.368]], "Si": [[1.39, 5.854, 3.849], [8.912, 9.705, 10.063], [6.787, 7.76, 9.764], [0.168, 7.134, 1.435], [0.691, 4.341, 8.538], [6.251, 6.676, 1.302], [1.188, 10.92, 9.289], [10.901, 1.177, 2.868], [2.647, 2.14, 7.591], [10.614, 8.982, 5.932], [9.924, 9.272, 3.111], [9.847, 1.211, 0.07], [1.696, 2.998, 4.646], [7.031, 5.116, 6.773], [8.353, 7.641, 6.974], [4.288, 10.459, 4.357], [9.198, 3.153, 6.967], [7.868, 4.437, 1.844], [3.53, 4.269, 2.681], [9.842, 4.892, 10.711], [9.662, 0.1, 7.603], [2.454, 8.181, 5.759], [4.02, 5.089, 10.933]], "Y": [[3.699, 8.427, 0.19], [5.319, 8.183, 7.001], [0.872, 7.568, 9.577], [6.915, 10.009, 1.65], [7.559, 10.751, 5.069], [3.609, 5.439, 8.012], [7.029, 3.334, 9.864]]}}, "run_times": ["melt and quench on the learned potential PET-MAD-S 1.6 (with VASP's single points, to correct its pressure), 6 runs (98 to 104 atoms): 5,032 to 8,193 s each on 4 vCPUs (AMD EPYC).", "r²SCAN+rVV10 relaxation in VASP, 6 runs (98 to 104 atoms): 271 to 1,129 s each on 16 vCPUs (AMD EPYC, Intel Xeon).", "r²SCAN response to a field in VASP, 4 runs (98 to 104 atoms): 1,526 to 1,759 s each on 16 vCPUs (AMD EPYC).", "r²SCAN response to a field in VASP (again, by damped steps, as the Born charges had missed their sum rule) (98 atoms): 3,265 s on 16 vCPUs (AMD EPYC).", "r²SCAN+rVV10 force constants in VASP, 4 runs (98 to 104 atoms): 589 to 702 s each on 16 vCPUs (AMD EPYC).", "r²SCAN+rVV10 elastic constants in VASP, 6 runs (98 to 104 atoms): 838 to 2,369 s each on 16 vCPUs (AMD EPYC, Intel Xeon).", "HSE06 levels in VASP, 4 runs (98 to 104 atoms): 183 to 256 s each on 16 vCPUs (AMD EPYC).", "r²SCAN optical spectrum in VASP, 4 runs (98 to 104 atoms): 478 to 781 s each on 16 vCPUs (AMD EPYC, Intel Xeon)."]}